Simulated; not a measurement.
{"formula": "Cs2Ag2PuTe4", "space_group": "C2/m", "property": "effective masses", "method": {"name": "r²SCAN+rVV10 without spin–orbit coupling or phonons, as the bare bands' conductivity masses, averaged over each edge's carriers at 300 K", "program": "The DFT code and BoltzTraP2 26.3.1", "known_error": "We have no test on magnets or on bands as narrow as its electrons', whose masses depend strongly on the functional, and whose real carriers often hop as small polarons."}, "notes": ["A carrier's mass is the harmonic mean over directions.", "The distance to the next band is the least at one k-point, among the states within 0.1 eV of the edge.", "The masses are averaged over magnetic domains.", "The moments are held in their order, which a real crystal may have lost at 300 K. Another order, even of nearly the same energy, can halve or double a heavy mass.", "Values are capped at 50 mₑ. A heavier mass is only rough, and the interpolation's noise can make it far too light.", "In reality an actinide's 5f bands are much changed by spin–orbit coupling and by correlation, which are left out, so the figures for any edge that is made of them are only a rough guide.", "The remaining notes are on the crystal's structure and ground state.", "A partly filled 5f shell has several states in r²SCAN, and a calculation can end in one that is up to 0.1 eV per atom above the lowest, with another gap and another ranking of the magnetic orders.", "The ground state's band edges weren't searched for again with spin–orbit coupling, so its gap with that may be too wide. The ground state's two gaps alone don't show whether spin–orbit coupling has inverted the bands.", "r²SCAN+rVV10 can choose the wrong magnetic order, or give one to a crystal that really has none."], "caution": "Some of these results are doubtful; see the notes after them.", "structure": {"cell": {"a": 16.488, "b": 4.529, "c": 8.913, "beta": 108.64}, "sites": [["Cs", "4i", 0.1336, 0, 0.5675], ["Ag", "4i", 0.3171, 0, 0.0171], ["Pu", "2a", 0, 0, 0], ["Te", "4i", 0.1926, 0, 0.181], ["Te", "4i", 0.4854, 0, 0.228]], "relaxed_in": "r²SCAN+rVV10", "starting_structure": "a calculated one from the Alexandria database"}, "values": {"electron_mass_mₑ": 4.1, "electron_masses_by_direction_mₑ": {"at 4° from a": 2.0, "along b": 6.5, "at 4° from the normal to the ab plane": 14}, "electron_density_of_states_mass_mₑ": 5.4, "effective_density_of_conduction_states_at_300_K_per_cm3": 3.2e+20, "distance_to_the_next_conduction_band_of_its_spin_eV": 0.0, "hole_mass_mₑ": 1.3, "hole_masses_by_direction_mₑ": {"along b": 0.51, "along a": 2.7, "normal to the ab plane": "over 50"}, "hole_density_of_states_mass_mₑ": 2.8, "effective_density_of_valence_states_at_300_K_per_cm3": 1.2e+20, "distance_to_the_next_valence_band_of_its_spin_eV": 0.09}, "ground_state": {"method": "r²SCAN+rVV10", "program": "dft", "energy_above_hull_meV_per_atom": 0, "magnetic_order": "antiferromagnetic"}, "notes_on_the_results": {"notes": ["Holes: 0.51 mₑ along b, 2.72 along a and 210 normal to the ab plane, with a harmonic mean of 1.28. Their density-of-states mass, with all bands and valleys, is 2.84 mₑ. At the edge's own wavevector, the next band of its spin lies 0.40 eV lower. Among the states within 0.1 eV of the edge, that vertical distance falls to about 0.09 eV.", "HSE06 leaves no gap, so the real crystal may be a semimetal without these band edges.", "The magnetic cell is twice as large as the crystal's primitive cell. That folds the bands, so the next band can be the same one, brought from another wavevector.", "The remaining notes are on the crystal's structure and ground state.", "The ground state's moments on plutonium are the spins alone, without the orbital moments that spin–orbit coupling brings. The real moments on plutonium, and their order, may be quite different, or they may vanish.", "In r²SCAN+rVV10, a gap as narrow as this crystal's is often half the real one, or less."]}, "run_times": {"this_property": ["r²SCAN+rVV10 single point with band energies, 6 runs (18 atoms, 144 k-points, spin-polarised): from 4.8 min (bands at 51 k-points) to 12 min (bands at 320 k-points) on 16 vCPUs (Intel Xeon), summing to 50 min.", "BoltzTraP2, band interpolation and Boltzmann transport (18 atoms, 14 bands, 563 irreducible k-points): 8 s on 4 vCPUs (AMD EPYC).", "Together these used 13 vCPU-hours."]}}